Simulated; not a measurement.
{"formula": "K3CeNp2S6", "space_group": "C2/m", "property": "Mössbauer parameters", "of": {"nucleus": "237Np"}, "method": {"name": "r²SCAN+rVV10", "program": "dft", "known_error": "In our tests its isomer shifts missed 6 measured ones by 6 mm/s on average, of a range of 92."}, "notes": ["The parameters are for atoms at rest. They are calculated with harder PAW data than usual. Velocities are for the γ ray of 59.54 keV. The coupling is eQVzz, for the ground level's tabulated quadrupole moment Q of +3886 mb (Stone, IAEA, INDC(NDS)-0833, 2021).", "The isomer shift is against NpAl₂, from the density at the nucleus by a straight line that is fitted to the measured shifts of 6 sites. So few sites, of which only one is in a metal, make the known error itself unsure. The one of Np(VI) was missed by 16 mm/s when it was left out of the fit. We haven't compared this nucleus's calculated couplings with measured ones.", "Spin–orbit coupling is left out, which can move the gradients at and beside Ce and Np. In our tests it moved some heavy elements' by next to nothing, and Bi's in Bi₂Se₃ by over half.", "The gradients are those of the magnetic state, whose order, uneven filling of the orbitals or slight distortion can give a site a gradient or an asymmetry that the structure's symmetry forbids.", "The remaining notes are on the crystal's structure and ground state.", "r²SCAN leaves the 4f electron of trivalent Ce at the Fermi level, which can make an insulator a metal. A partly filled 4f shell has several states in r²SCAN, and a calculation can end in one that is up to 0.1 eV per atom above the lowest.", "A partly filled 5f shell has several states in r²SCAN, and a calculation can end in one that is up to 0.1 eV per atom above the lowest, with another gap and another ranking of the magnetic orders.", "The ground state's moments on neptunium are the spins alone, without the orbital moments that spin–orbit coupling brings. The real moments on neptunium, and their order, may be quite different, or they may vanish.", "r²SCAN puts the filled 5f levels of neptunium too high and the empty ones too low, so the real gap may be much wider than r²SCAN's.", "r²SCAN+rVV10 can choose the wrong magnetic order, or give one to a crystal that really has none."], "caution": "The crystal's structure or ground state is in some doubt; see the notes after the results.", "structure": {"cell": {"a": 7.228, "b": 12.524, "c": 7.636, "beta": 108.4}, "sites": [["K", "2a", 0, 0, 0], ["K", "4g", 0, 0.3343, 0], ["Ce", "2d", 0, 0.5, 0.5], ["Np", "4h", 0, 0.1669, 0.5], ["S", "4i", 0.2324, 0, 0.708], ["S", "8j", 0.2379, 0.3315, 0.7084]], "relaxed_in": "r²SCAN+rVV10", "starting_structure": "a calculated one from the Alexandria database"}, "values": {"sites": {"Np": {"isomer_shift_mm_per_s": 21, "quadrupole_coupling_mm_per_s": null}}}, "ground_state": {"method": "r²SCAN+rVV10", "program": "dft", "energy_above_hull_meV_per_atom": 0, "magnetic_order": "ferromagnetic", "kind_of_order_is_decided_in_this_method": false}, "notes_on_the_results": {"notes": ["At Np the calculation gives a quadrupole coupling eQVzz of +30.59 mm/s, from Vzz = +15.6 at 58° to its shortest bond (to S) and η = 0.02, with Vzz in 10²¹ V/m².", "No quadrupole coupling is given as a value, since the f shell may be partly filled, and this calculation can't be relied on for which of its orbitals are filled.", "No hyperfine field is given, since at Np it usually comes mostly from the 5f electrons' orbital moment, which needs spin–orbit coupling.", "The remaining notes are on the crystal's structure and ground state.", "The magnetic order is undecided, since an order that lay near or below parallel spins in rougher runs has no final run on this structure."]}, "run_times": {"this_property": ["r²SCAN+rVV10 single point with electric field gradients, with its SCF unconverged, 2 runs (24 atoms, 72 k-points, spin-polarised, 800 eV cutoff): 45 to 70 min each on 16 vCPUs (Intel Xeon).", "r²SCAN+rVV10 single point with electric field gradients (24 atoms, 72 k-points, spin-polarised, 800 eV cutoff): 81 min on 32 vCPUs (Intel Xeon).", "Together these used 74 vCPU-hours."]}}